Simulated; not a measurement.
{"formula": "Gd11Y5O24", "space_group": "C2", "property": "dielectric response", "method": {"name": "r²SCAN finite displacements for the vibrations and the Born charges, by forces and Berry phases, and HSE06 perturbation theory for the electronic permittivity, at 0 K, in its magnetic order", "program": "dft", "known_error": "In our tests of this method on magnetic insulators in which HSE06 gave a value, most of them with a U, the electronic permittivity was typically 5% from the measured one (12 crystals, whose mean errors reached 10%), and the static one typically 7% (15, many measured at room temperature, whose mean errors reached 21%)."}, "notes": ["Perturbation theory here doesn't take r²SCAN with spin, so the electronic permittivity is HSE06's, on the same structure.", "The indices and the reflectance, at normal incidence, hold well below the gap and above the vibrations, and the polarisability is by Clausius and Mossotti's relation. A single permittivity is a mean over directions, and the single index and the reflectance follow from the mean electronic permittivity. The principal indices are listed lowest first, and the birefringence is their spread.", "Tensors have x along a and y in the plane of a and b, and a Born tensor is that of the atom at its site's listed position, with a row for each direction of the field. An element's sites are numbered in the structure's order.", "The listed frequencies are harmonic, at Γ and transverse, with each degenerate set given once. Stability away from Γ wasn't calculated.", "The static permittivity is for a cell that keeps its shape, so it leaves out any part from a piezoelectric strain.", "The remaining notes are on the crystal's structure and ground state.", "The gap in r²SCAN is typically 20 to 30% too narrow, by our tests.", "r²SCAN can choose the wrong magnetic order, or give one to a crystal that really has none."], "structure": {"cell": {"a": 15.182, "b": 10.738, "c": 10.741, "beta": 134.95}, "sites": [["Gd", "2a", 0, -0.0003, 0], ["Gd", "2a", 0, 0.5, 0], ["Gd", "2b", 0, 0.4355, 0.5], ["Gd", "4c", 0.2173, 0.9673, 0.4679], ["Gd", "4c", 0.2181, 0.4677, 0.9682], ["Gd", "4c", 0.2495, 0.217, 0.7171], ["Gd", "4c", 0.2498, 0.7182, 0.7816], ["Y", "2b", 0, 0.9346, 0.5], ["Y", "4c", 0.0005, 0.217, 0.7499], ["Y", "4c", -0.0002, 0.7181, 0.2502], ["O", "4c", 0.0962, 0.0871, 0.4871], ["O", "4c", 0.0976, 0.3463, 0.9868], ["O", "4c", 0.0978, 0.5892, 0.7084], ["O", "4c", 0.0978, 0.8463, 0.2086], ["O", "4c", 0.1279, 0.8588, 0.7786], ["O", "4c", 0.1288, 0.0783, 0.9769], ["O", "4c", 0.1287, 0.3563, 0.4761], ["O", "4c", 0.1288, 0.5782, 0.2814], ["O", "4c", 0.1375, 0.816, 0.5175], ["O", "4c", 0.1394, 0.6204, 0.0179], ["O", "4c", 0.1396, 0.1202, 0.2616], ["O", "4c", 0.1396, 0.3155, 0.7608]], "relaxed_in": "r²SCAN", "starting_structure": "a guess, made by putting other elements into another crystal's structure, and relaxing or resizing it with learned potentials"}, "values": {"static_permittivity": 13.6, "electronic_permittivity": 3.68, "ionic_permittivity": 9.9, "refractive_index": 1.92, "principal_refractive_indices": [1.918, 1.918, 1.919], "birefringence": 0.001, "reflectance_below_the_gap": 0.099, "electronic_polarisability_Å3_per_formula_unit": 69.8, "static_permittivity_tensor": [[13.5, 0, 0], [0, 13.6, 0], [0, 0, 13.6]], "electronic_permittivity_tensor": [[3.68, 0, 0], [0, 3.68, 0], [0, 0, 3.68]], "born_charges_e": [{"site": "Gd1", "mean": 3.74, "tensor": [[3.45, 0, -0.17], [0, 3.55, 0], [-0.14, 0, 4.22]]}, {"site": "Gd2", "mean": 3.74, "tensor": [[4.23, 0, -0.14], [0, 3.56, 0], [-0.18, 0, 3.44]]}, {"site": "Gd3", "mean": 3.74, "tensor": [[3.44, 0, -0.17], [0, 3.56, 0], [-0.14, 0, 4.24]]}, {"site": "Gd4", "mean": 3.74, "tensor": [[3.58, -0.27, -0.06], [-0.29, 4.01, 0.29], [-0.06, 0.27, 3.62]]}, {"site": "Gd5", "mean": 3.74, "tensor": [[3.63, 0.27, -0.06], [0.29, 3.99, -0.29], [-0.07, -0.24, 3.6]]}, {"site": "Gd6", "mean": 3.74, "tensor": [[3.77, -0.31, 0.2], [-0.28, 3.67, -0.29], [0.22, -0.3, 3.77]]}, {"site": "Gd7", "mean": 3.74, "tensor": [[3.77, -0.28, 0.21], [-0.26, 3.67, -0.25], [0.21, -0.27, 3.78]]}, {"site": "Y1", "mean": 3.67, "tensor": [[4.12, 0, -0.12], [0, 3.48, 0], [-0.15, 0, 3.39]]}, {"site": "Y2", "mean": 3.83, "tensor": [[3.36, 0.69, 0.04], [0.68, 3.82, 0.01], [-0.03, -0.06, 4.3]]}, {"site": "Y3", "mean": 3.83, "tensor": [[4.31, -0.02, -0.02], [0.06, 3.83, 0.67], [0.04, 0.66, 3.37]]}, {"site": "O1", "mean": -2.49, "tensor": [[-2.41, -0.3, -0.06], [-0.2, -2.73, -0.06], [-0.02, -0.03, -2.32]]}, {"site": "O2", "mean": -2.51, "tensor": [[-2.45, 0.36, -0.06], [0.27, -2.77, 0.07], [-0.01, 0.03, -2.31]]}, {"site": "O3", "mean": -2.51, "tensor": [[-2.32, -0.03, -0.02], [-0.06, -2.77, -0.27], [-0.06, -0.38, -2.44]]}, {"site": "O4", "mean": -2.51, "tensor": [[-2.3, 0.03, -0.02], [0.05, -2.78, 0.26], [-0.06, 0.37, -2.45]]}, {"site": "O5", "mean": -2.5, "tensor": [[-2.36, -0.06, -0.16], [-0.1, -2.34, -0.27], [-0.21, -0.17, -2.78]]}, {"site": "O6", "mean": -2.51, "tensor": [[-2.86, 0.13, -0.21], [0.23, -2.34, 0.12], [-0.16, 0.08, -2.34]]}, {"site": "O7", "mean": -2.51, "tensor": [[-2.83, -0.12, -0.2], [-0.23, -2.34, -0.11], [-0.16, -0.07, -2.35]]}, {"site": "O8", "mean": -2.51, "tensor": [[-2.33, 0.06, -0.16], [0.1, -2.34, 0.23], [-0.21, 0.14, -2.85]]}, {"site": "O9", "mean": -2.5, "tensor": [[-2.31, -0.15, 0.17], [-0.21, -2.41, 0.22], [0.27, 0.22, -2.78]]}, {"site": "O10", "mean": -2.51, "tensor": [[-2.37, 0.1, 0.17], [0.17, -2.42, -0.23], [0.27, -0.23, -2.75]]}, {"site": "O11", "mean": -2.51, "tensor": [[-2.74, -0.21, 0.27], [-0.22, -2.41, 0.17], [0.17, 0.11, -2.36]]}, {"site": "O12", "mean": -2.51, "tensor": [[-2.76, 0.22, 0.27], [0.23, -2.41, -0.16], [0.17, -0.1, -2.36]]}], "infrared_active_frequencies_cm-1": [95, 95, 96, 98, 98, 99, 99, 101, 103, 104, 104, 108, 120, 130, 130, 130, 131, 133, 133, 134, 135, 144, 144, 145, 148, 150, 153, 166, 167, 170, 176, 180, 181, 183, 187, 195, 202, 211, 212, 214, 217, 218, 246, 249, 251, 273, 273, 274, 292, 297, 299, 300, 300, 301, 303, 307, 308, 308, 310, 311, 312, 314, 315, 327, 328, 329, 333, 334, 334, 334, 336, 339, 340, 341, 343, 357, 358, 360, 360, 361, 370, 371, 373, 375, 378, 387, 389, 389, 398, 410, 411, 412, 415, 431, 432, 433, 440, 442, 442, 454, 455, 457, 497, 509, 510, 511, 541, 542, 542, 548, 556, 557, 568, 570, 572, 572, 573], "permittivity_that_each_adds": [0.0, 0.0, 0.0, 0.0, 0.0, 0.0, 0.0, 0.0, 0.0, 0.0, 0.0, 0.0, 0.0, 0.02, 0.01, 0.0, 0.02, 0.02, 0.0, 0.0, 0.01, 0.0, 0.0, 0.0, 0.0, 0.0, 0.01, 0.01, 0.0, 0.0, 0.0, 0.0, 0.0, 0.0, 0.0, 0.01, 0.01, 0.03, 0.02, 0.0, 0.04, 0.01, 0.13, 0.04, 0.11, 1.45, 1.38, 1.29, 0.1, 0.42, 0.41, 0.36, 0.0, 0.01, 0.17, 0.01, 0.0, 0.0, 0.3, 0.35, 0.34, 0.0, 0.02, 0.01, 0.0, 0.01, 0.03, 0.03, 0.05, 0.03, 0.0, 0.74, 0.8, 0.82, 0.02, 0.0, 0.0, 0.0, 0.0, 0.0, 0.0, 0.0, 0.0, 0.0, 0.0, 0.03, 0.03, 0.03, 0.0, 0.0, 0.0, 0.0, 0.0, 0.01, 0.02, 0.02, 0.0, 0.0, 0.0, 0.0, 0.0, 0.0, 0.0, 0.0, 0.0, 0.0, 0.03, 0.03, 0.03, 0.0, 0.0, 0.0, 0.0, 0.0, 0.0, 0.0, 0.0], "other_optical_frequencies_cm-1": [], "highest_polar_longitudinal_frequency_cm-1": 603}, "ground_state": {"method": "r²SCAN", "program": "dft", "energy_above_hull_meV_per_atom": 0, "magnetic_order": "ferrimagnetic"}, "notes_on_the_results": {"notes": ["Of the 9.90 that the ions add to the mean permittivity, 1.45 comes from the vibration at 273 cm⁻¹ (kinetic energy 81% O and 13% Y), 1.38 from that at 273 cm⁻¹ (85% O) and 1.29 from that at 274 cm⁻¹ (82% O and 14% Y). The lowest vibration that adds 0.1 or more is at 246 cm⁻¹ (49% Gd and 41% Y), and adds 0.13. The polar vibrations' mean frequency, weighted by what each adds and taken over inverse squares, is 294 cm⁻¹. That leaves out those under 153 cm⁻¹, which together add only 0.10.", "The lowest optical vibration's kinetic energy is 93% Gd, and the highest one's 98% O.", "For comparison, the crystal was relaxed again and calculated wholly in PBEsol. Its volume there is 2.2% smaller. Its gap on the k-mesh is then 3.29 eV. That gives a mean electronic permittivity of 4.38 and a static one of 14.7, with the lowest vibration at 94 cm⁻¹. That relaxation, and any run in PBEsol with phonons or Berry phases, count in this record's times, but not in its values."]}, "run_times": {"this_property": ["r²SCAN finite-difference Γ-point phonons with their ground state (40 atoms, 24 k-points, spin-polarised): 76 min on 16 vCPUs (AMD EPYC).", "r²SCAN single point with Berry-phase polarisation, 121 runs (40 atoms, 3×3×3 k-mesh, spin-polarised): 42 to 80 s each on 16 vCPUs (AMD EPYC), summing to 1.9 h.", "HSE06 single point (40 atoms, 4 k-points, spin-polarised): 64 s on 16 vCPUs (AMD EPYC).", "HSE06 DFPT permittivity and Born charges with their ground state (40 atoms, 4 k-points, further k-points of its own for the field's response, spin-polarised): 10 min on 32 vCPUs (AMD EPYC).", "PBEsol single point, 2 runs (40 atoms, spin-polarised): 24 s (24 k-points) and 44 s (4×4×4 k-mesh) on 16 vCPUs (AMD EPYC).", "PBEsol relaxation (40 atoms, 24 k-points, spin-polarised, 6 steps): 35 s on 16 vCPUs (AMD EPYC).", "PBEsol single point with band energies, 2 runs (40 atoms, 4×4×4 k-mesh, spin-polarised): 69 s (bands at 15 k-points) and 2.3 min (bands at 69 k-points) on 16 vCPUs (AMD EPYC).", "PBEsol DFPT Γ-point phonons, permittivity and Born charges with their ground state (40 atoms, 24 k-points, further k-points of its own for the field's response, spin-polarised): 18 min on 16 vCPUs (AMD EPYC).", "Together these used 63 vCPU-hours."]}}